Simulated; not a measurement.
{"material": "I4/mcm Mo₅Si₃(100) on Fm-3m NbN(100)", "family": "joints between two conductors", "design": {"substrate": "NbN", "film": "Mo5Si3", "fit": 1}, "method": "One abrupt interface between two stoichiometric slabs in vacuum, at 0 K, with the film strained to the substrate. Indices are on the axes of each space group's standard setting. Each crystal was relaxed beforehand in r²SCAN+rVV10 in VASP. The learned potential PET-MAD ranked its faces and endings, and with D3 chose the arrangement, and but for magnetic metals and some other magnets set the film's thinning and inner displacements and each slab's far face, which DFT holds as they are. r²SCAN+rVV10 in our DFT code (PAW, 480 eV, dipole correction) relaxed up to 6 Å on each side of the interface, and the same atoms of each slab alone, for up to three pairs of endings. The values are those of the pair with the highest work of separation less the cost of its two cuts, which is the potential's less what the bare slabs gain in DFT.", "check_against_measurements": {"summary": "The works were compared with published values for 30 pairs. The 6 pairs of solid elements, whose values rest on estimated surface energies, were 0.27 J/m² off (root mean square), but the 24 of a metal on a carbide, nitride or boride, mostly measured as liquid drops and then raised by 28% (the median by which the solid metals' calculated surface energies exceed their liquids' measured surface tensions), were 1.3 J/m² too high on average, and their differences hardly beat predicting none (1.15 against 1.26 J/m²). The work functions of 41 faces, nearly all of elements, were 0.31 eV off, and 0.11 eV too low on average. Works between other compounds, and the distance, are unchecked. About a fifth of the library was added after this comparison: most of its magnets, ordered alloys and semimetals, every crystal of over 24 atoms, and those with Pr, Nd or a noble gas.", "properties": {"work of separation": {"bar": "missed, with an error in a change of 1.18 J/m², against a bar of 0.45 and 1.44 for predicting no change", "least_change_taken_as_resolved": "1.45 J/m²"}, "contact potential": {"bar": "missed, with an error in a change of 0.41 eV, against a bar of 0.30 and 0.82 for predicting no change", "least_change_taken_as_resolved": "0.45 eV"}}}, "warnings": ["Nothing tests how far the two crystals would react in time, or whether this interface could be grown. Other faces, endings or oxygen contents can give very different values."], "substrate": {"formula": "NbN", "space_group": "Fm-3m", "lattice_lengths_A": [4.404, 4.404, 4.404], "face": "(100)", "cells_in_the_ending": 1, "outer_planes_before_relaxing": "NbN, NbN at 2.2 Å", "on_the_relaxed_bare_face": "each element's outermost atom lies at a depth of 0.0 Å for N and 0.3 Å for Nb", "bare_work_function_eV": 3.19}, "film": {"formula": "Mo5Si3", "space_group": "I4/mcm", "lattice_lengths_A": [9.634, 9.634, 4.892], "face": "(100)", "cells_in_the_ending": 1, "outer_planes_before_relaxing": "Mo₂, Mo₂Si₂ at 0.7 Å, Mo₂ at 1.5 Å, Si₂ at 2.4 Å", "on_the_relaxed_bare_face": "each element's outermost atom lies at a depth of 0.0 Å for Mo and 0.2 Å for Si", "note": "The lattice lengths are the unstrained crystal's, and the bare levels the strained film's.", "bare_work_function_eV": 4.33}, "fit": "2 cells of Mo₅Si₃(100) on 10 of NbN(100), with [001] along [01-2], in 97.0 Å² and 216 atoms; the film is strained by +2.2% and +0.7% in the plane and −0.8% along its normal", "values": {"work_of_separation_J_per_m2": 2.97, "shortest_distance_across_A": 2.15, "contact_potential_eV": 1.15}, "standard_errors": {}, "definitions": {"work_of_separation_J_per_m2": "The energy to part the interface into two relaxed slabs, with the film still strained.", "shortest_distance_across_A": "The shortest distance between an atom of the substrate and one of the film.", "contact_potential_eV": "The film's work function less the substrate's, on the bare faces that join."}, "search": ["the learned potential PET-MAD, with D3's dispersion, relaxed 48 placings of 3 pairs of endings, and has a work of separation of 3.06 J/m² for this one", "NbN ends, before relaxing and in one cell of its face, in NbN, NbN at 2.2 Å", "Mo₅Si₃ ends, before relaxing and in one cell of its face, in Mo₂, Mo₂Si₂ at 0.7 Å, Mo₂ at 1.5 Å, Si₂ at 2.4 Å"], "other_endings": ["in the same DFT with Mo₅Si₃ ending in Si₂, Mo₂ at 0.5 Å, Mo₂ at 1.0 Å, Si₂ at 1.6 Å, which ranks 0.55 J/m² behind: contact potential +1.41 eV and work of separation 2.44 J/m², with a bare work function of 4.59 eV for Mo₅Si₃ and Si–N nearest across (its joined cell's furthest atom, of Nb, moved 0.63 Å)", "in the same DFT with Mo₅Si₃ ending in Mo₂, Si₂ at 1.0 Å, Mo₂ at 1.9 Å, Mo₂Si₂ at 2.7 Å, which ranks 0.64 J/m² behind: contact potential +1.00 eV and work of separation 2.10 J/m², with a bare work function of 4.19 eV for Mo₅Si₃ and Mo–N nearest across (its joined cell's furthest atom, of Mo, moved 0.50 Å)"], "bonding": "shortest distance across 2.15 Å (Mo–N, the film's atom first); contacts within 1.17 times their covalent radii and 0.7 Å of both atoms' shortest: Mo–N 5.2 per nm² at 2.15–2.54 Å, Mo–Nb 18.6 per nm² at 2.55–3.40 Å, Si–Nb 6.2 per nm² at 2.60–2.92 Å", "structure": {"cell_A": [[3.114, 9.343, 0.0], [-9.343, 3.114, 0.0], [0.0, 0.0, 40.32]], "symbols": "Nb N Nb N Nb N Nb N Nb N Nb N Nb N Nb N Nb N Nb N Nb N Nb N Nb N Nb N Nb N Nb N Nb N Nb N Nb N Nb N Nb N Nb N Nb N Nb N Nb N Nb N Nb N Nb N Nb N Nb N Nb N Nb N Nb N Nb N Nb N Nb N Nb N Nb N Nb N Nb N Nb N Nb N Nb N Nb N Nb N Nb N Nb N Nb N Nb N Nb N Nb N Nb N Nb N Nb N Nb N Nb N Nb N Nb N Nb N Nb N Si Si Mo Mo Mo Mo Si Si Mo Mo Mo Mo Si Si Mo Mo Si Si Mo Mo Mo Mo Si Si Mo Mo Mo Mo Si Si Mo Mo Si Si Mo Mo Mo Mo Si Si Mo Mo Mo Mo Si Si Mo Mo Si Si Mo Mo Mo Mo Si Si Mo Mo Mo Mo Si Si Mo Mo Si Si Mo Mo Mo Mo Si Si Mo Mo Mo Mo Si Si Mo Mo Si Si Mo Mo Mo Mo Si Si Mo Mo Mo Mo Si Si Mo Mo", "substrate_atoms": 120, "positions_from_the_learned_potential_A": [[-4.67, 4.67, 7.2], [-6.22, 3.12, 6.93], [-6.23, 3.12, 9.13], [-4.67, 4.67, 9.32], [-4.67, 4.67, 11.48], [-6.23, 3.11, 11.48], [-6.23, 3.29, 13.75], [-4.45, 4.64, 13.59], [-4.79, 4.68, 15.76], [-6.18, 3.02, 16.05], [-6.25, 3.03, 18.44], [-4.7, 4.59, 17.88], [-4.67, 7.79, 7.2], [-6.22, 6.23, 6.93], [-6.23, 6.23, 9.13], [-4.67, 7.79, 9.32], [-4.67, 7.79, 11.48], [-6.23, 6.23, 11.48], [-6.02, 6.21, 13.67], [-4.71, 8.0, 13.58], [-4.55, 7.79, 15.76], [-6.27, 6.3, 15.84], [-6.04, 6.3, 18.03], [-4.63, 7.88, 17.86], [-4.67, 10.9, 7.2], [-6.22, 9.34, 6.93], [-6.23, 9.34, 9.13], [-4.67, 10.9, 9.32], [-4.67, 10.9, 11.48], [-6.23, 9.34, 11.48], [-6.25, 9.57, 13.67], [-4.46, 10.89, 13.65], [-4.73, 10.97, 15.84], [-6.17, 9.3, 15.86], [-6.39, 9.28, 18.07], [-4.76, 10.91, 18.09], [-1.55, 4.67, 7.2], [-3.11, 3.12, 6.93], [-3.11, 3.12, 9.13], [-1.56, 4.67, 9.32], [-1.56, 4.67, 11.48], [-3.11, 3.11, 11.48], [-2.91, 3.08, 13.69], [-1.58, 4.89, 13.58], [-1.47, 4.6, 15.72], [-3.18, 3.17, 15.88], [-2.95, 3.24, 18.08], [-1.54, 4.7, 17.86], [-1.55, 7.79, 7.2], [-3.11, 6.23, 6.93], [-3.11, 6.23, 9.13], [-1.56, 7.79, 9.32], [-1.56, 7.79, 11.48], [-3.11, 6.23, 11.48], [-3.12, 6.44, 13.67], [-1.35, 7.79, 13.64], [-1.63, 7.87, 15.81], [-3.05, 6.15, 15.84], [-3.3, 6.18, 18.01], [-1.61, 7.76, 18.07], [-4.67, 1.56, 7.2], [-3.11, 9.34, 6.93], [-3.11, 9.34, 9.13], [-4.67, 1.56, 9.32], [-1.56, 10.9, 11.48], [-3.11, 9.34, 11.48], [-2.95, 9.32, 13.77], [-4.7, 1.74, 13.66], [-1.48, 10.82, 15.84], [-3.14, 9.44, 16.06], [-3.08, 9.42, 18.46], [-4.55, 1.53, 18.09], [-7.78, 4.67, 7.2], [-9.34, 3.12, 6.93], [-9.34, 3.12, 9.13], [-7.78, 4.67, 9.32], [-7.79, 4.67, 11.48], [-9.34, 3.11, 11.48], [-9.17, 3.09, 13.75], [-7.8, 4.86, 13.64], [-7.7, 4.58, 15.8], [-0.04, 0.07, 16.02], [-0.02, 0.11, 18.46], [-7.71, 4.68, 18.07], [-7.78, 7.79, 7.2], [0.01, 3.12, 6.93], [0.0, 3.12, 9.13], [-7.78, 7.79, 9.32], [1.56, 4.67, 11.48], [0.0, 3.11, 11.48], [-0.0, 3.31, 13.68], [-7.56, 7.77, 13.57], [1.47, 4.73, 15.71], [0.07, 3.03, 15.89], [0.1, 3.21, 18.15], [-7.77, 7.79, 17.84], [1.56, 7.79, 7.2], [0.01, 6.23, 6.93], [0.0, 6.23, 9.13], [1.56, 7.79, 9.32], [1.56, 7.79, 11.48], [0.0, 6.23, 11.48], [0.2, 6.23, 13.67], [1.52, 8.0, 13.59], [1.64, 7.78, 15.79], [-0.05, 6.31, 15.88], [-0.01, 6.17, 18.17], [1.56, 7.77, 17.89], [-1.55, 1.56, 7.2], [0.01, 9.34, 6.93], [0.0, 9.34, 9.13], [-1.56, 1.56, 9.32], [-1.56, 1.56, 11.48], [0.0, 9.34, 11.48], [-0.0, 9.55, 13.74], [-1.33, 1.54, 13.67], [-1.63, 1.6, 15.86], [0.05, 9.29, 16.0], [0.03, 9.16, 18.47], [-1.48, 1.63, 18.12], [-5.81, 7.87, 33.39], [-1.99, 9.2, 33.39], [1.17, 5.51, 32.7], [0.35, 8.38, 32.7], [-5.75, 5.25, 32.31], [-3.6, 7.13, 32.31], [-8.18, 6.03, 31.96], [-1.19, 6.31, 31.96], [-2.95, 4.31, 30.95], [-6.41, 8.05, 30.95], [-0.01, 4.62, 30.26], [0.77, 6.95, 30.26], [-4.68, 6.18, 30.22], [-3.9, 8.52, 30.22], [-5.65, 10.39, 29.54], [-2.16, 6.64, 29.54], [-0.41, 8.65, 28.64], [-7.4, 8.38, 28.64], [-2.79, 9.44, 28.11], [-5.02, 7.59, 28.11], [-0.34, 6.03, 27.63], [0.32, 3.22, 27.63], [-2.71, 6.84, 27.08], [-6.66, 5.51, 27.08], [-6.87, 8.2, 26.21], [-2.49, 4.15, 26.21], [-3.91, 8.52, 25.48], [-4.69, 6.18, 25.49], [0.77, 6.96, 25.48], [-0.01, 4.62, 25.48], [-1.72, 6.48, 24.76], [-6.11, 10.54, 24.8], [-5.85, 7.85, 23.83], [-1.94, 9.15, 23.91], [1.12, 5.54, 23.33], [0.44, 8.34, 23.37], [-5.82, 5.28, 22.84], [-3.55, 7.09, 22.83], [-8.28, 6.05, 22.31], [-1.13, 6.29, 22.34], [-2.92, 4.39, 21.35], [-6.45, 7.99, 21.35], [-0.03, 4.61, 20.7], [0.91, 6.91, 20.68], [-4.68, 6.19, 20.54], [-3.96, 8.53, 20.75], [-5.42, 10.51, 20.13], [-2.0, 6.97, 20.09], [-7.36, 3.2, 33.39], [-3.55, 4.53, 33.39], [-0.39, 0.83, 32.7], [-1.2, 3.71, 32.7], [-4.2, 9.93, 32.31], [-5.16, 2.46, 32.31], [-6.62, 10.71, 31.96], [-2.75, 1.63, 31.96], [-1.4, 8.98, 30.95], [-7.96, 3.38, 30.95], [1.55, 9.29, 30.26], [-0.79, 2.28, 30.26], [-3.12, 10.86, 30.22], [-5.46, 3.85, 30.22], [-7.2, 5.72, 29.54], [-3.72, 1.97, 29.54], [-1.97, 3.98, 28.64], [-8.96, 3.71, 28.64], [-4.35, 4.77, 28.11], [-6.57, 2.91, 28.11], [-1.9, 1.36, 27.63], [1.88, 7.89, 27.63], [-4.27, 2.17, 27.08], [-5.1, 10.18, 27.08], [-8.43, 3.53, 26.21], [-0.94, 8.83, 26.21], [-5.46, 3.84, 25.48], [-3.13, 10.85, 25.49], [-0.79, 2.29, 25.48], [1.55, 9.3, 25.48], [-3.26, 1.82, 24.78], [-7.65, 5.88, 24.75], [-7.43, 3.21, 23.91], [-3.52, 4.51, 23.83], [-0.46, 0.91, 23.35], [-1.15, 3.7, 23.32], [-4.23, 9.9, 22.9], [-5.13, 2.46, 22.9], [-6.61, 10.63, 22.39], [-2.73, 1.75, 22.36], [-1.35, 9.0, 21.5], [-8.02, 3.39, 21.5], [1.54, 9.27, 20.88], [-1.04, 2.3, 20.44], [-3.13, 10.86, 20.86], [-5.4, 3.86, 20.76], [-7.35, 5.43, 20.1], [-3.96, 1.88, 20.12]], "relaxed_positions_A": [[-4.67, 4.67, 7.2], [-6.22, 3.12, 6.93], [-6.23, 3.12, 9.13], [-4.67, 4.67, 9.32], [-4.67, 4.67, 11.48], [-6.23, 3.11, 11.48], [-6.37, 3.07, 13.81], [-4.64, 4.48, 13.63], [-4.72, 4.68, 15.82], [-6.15, 3.03, 16.1], [-6.24, 3.02, 18.48], [-4.71, 4.51, 17.92], [-4.67, 7.79, 7.2], [-6.22, 6.23, 6.93], [-6.23, 6.23, 9.13], [-4.67, 7.79, 9.32], [-4.67, 7.79, 11.48], [-6.23, 6.23, 11.48], [-6.02, 6.19, 13.64], [-4.73, 7.96, 13.6], [-4.59, 7.76, 15.77], [-6.27, 6.3, 15.8], [-6.01, 6.26, 17.98], [-4.63, 7.89, 17.87], [-4.67, 10.9, 7.2], [-6.22, 9.34, 6.93], [-6.23, 9.34, 9.13], [-4.67, 10.9, 9.32], [-4.67, 10.9, 11.48], [-6.23, 9.34, 11.48], [-6.45, 9.36, 13.63], [-4.69, 10.72, 13.63], [-4.63, 10.95, 15.79], [-6.23, 9.35, 15.84], [-6.33, 9.26, 18.11], [-4.72, 10.9, 18.08], [-1.55, 4.67, 7.2], [-3.11, 3.12, 6.93], [-3.11, 3.12, 9.13], [-1.56, 4.67, 9.32], [-1.56, 4.67, 11.48], [-3.11, 3.11, 11.48], [-2.94, 3.04, 13.62], [-1.57, 4.83, 13.58], [-1.43, 4.61, 15.72], [-3.12, 3.12, 15.87], [-2.99, 3.22, 18.11], [-1.53, 4.67, 17.82], [-1.55, 7.79, 7.2], [-3.11, 6.23, 6.93], [-3.11, 6.23, 9.13], [-1.56, 7.79, 9.32], [-1.56, 7.79, 11.48], [-3.11, 6.23, 11.48], [-3.3, 6.26, 13.64], [-1.53, 7.7, 13.61], [-1.55, 7.89, 15.8], [-3.02, 6.21, 15.81], [-3.29, 6.14, 17.97], [-1.58, 7.73, 18.09], [-4.67, 1.56, 7.2], [-3.11, 9.34, 6.93], [-3.11, 9.34, 9.13], [-4.67, 1.56, 9.32], [-1.56, 10.9, 11.48], [-3.11, 9.34, 11.48], [-3.02, 9.33, 13.81], [-4.68, 1.64, 13.63], [-1.51, 10.81, 15.84], [-3.13, 9.37, 16.11], [-3.07, 9.37, 18.47], [-4.57, 1.5, 18.11], [-7.78, 4.67, 7.2], [-9.34, 3.12, 6.93], [-9.34, 3.12, 9.13], [-7.78, 4.67, 9.32], [-7.79, 4.67, 11.48], [-9.34, 3.11, 11.48], [-9.14, 3.11, 13.64], [-7.76, 4.82, 13.66], [-7.65, 4.58, 15.81], [0.03, -0.0, 15.95], [-0.02, 0.05, 18.43], [-7.72, 4.66, 18.07], [-7.78, 7.79, 7.2], [0.01, 3.12, 6.93], [0.0, 3.12, 9.13], [-7.78, 7.79, 9.32], [1.56, 4.67, 11.48], [0.0, 3.11, 11.48], [-0.16, 3.12, 13.7], [-7.78, 7.6, 13.58], [1.42, 4.68, 15.72], [0.07, 2.99, 15.92], [0.11, 3.19, 18.21], [-7.73, 7.78, 17.81], [1.56, 7.79, 7.2], [0.01, 6.23, 6.93], [0.0, 6.23, 9.13], [1.56, 7.79, 9.32], [1.56, 7.79, 11.48], [0.0, 6.23, 11.48], [0.17, 6.25, 13.65], [1.56, 7.98, 13.6], [1.51, 7.78, 15.78], [-0.04, 6.29, 15.9], [0.03, 6.17, 18.22], [1.58, 7.8, 17.85], [-1.55, 1.56, 7.2], [0.01, 9.34, 6.93], [0.0, 9.34, 9.13], [-1.56, 1.56, 9.32], [-1.56, 1.56, 11.48], [0.0, 9.34, 11.48], [-0.07, 9.37, 13.85], [-1.48, 1.38, 13.67], [-1.55, 1.6, 15.87], [0.06, 9.36, 16.12], [0.04, 9.14, 18.51], [-1.47, 1.6, 18.09], [-5.82, 7.86, 33.42], [-2.01, 9.19, 33.42], [1.16, 5.49, 32.72], [0.34, 8.36, 32.73], [-5.76, 5.24, 32.34], [-3.61, 7.12, 32.34], [-8.19, 6.02, 31.99], [-1.2, 6.29, 31.98], [-2.97, 4.29, 30.98], [-6.42, 8.04, 30.97], [-0.02, 4.6, 30.29], [0.76, 6.94, 30.29], [-4.69, 6.17, 30.25], [-3.91, 8.51, 30.25], [-5.66, 10.38, 29.57], [-2.17, 6.63, 29.57], [-0.42, 8.63, 28.66], [-7.41, 8.36, 28.67], [-2.8, 9.43, 28.14], [-5.03, 7.57, 28.14], [-0.36, 6.01, 27.66], [0.31, 3.2, 27.66], [-2.72, 6.83, 27.11], [-6.67, 5.5, 27.11], [-6.88, 8.19, 26.24], [-2.5, 4.14, 26.24], [-3.92, 8.5, 25.51], [-4.7, 6.16, 25.52], [0.76, 6.94, 25.51], [-0.02, 4.61, 25.51], [-1.72, 6.46, 24.77], [-6.12, 10.53, 24.82], [-5.85, 7.84, 23.87], [-1.95, 9.15, 23.96], [1.11, 5.51, 23.36], [0.44, 8.32, 23.39], [-5.85, 5.29, 22.88], [-3.54, 7.06, 22.87], [-8.32, 6.0, 22.3], [-1.12, 6.29, 22.32], [-2.92, 4.36, 21.39], [-6.48, 7.97, 21.39], [-0.04, 4.58, 20.7], [0.92, 6.86, 20.68], [-4.68, 6.17, 20.54], [-4.02, 8.5, 20.78], [-5.44, 10.54, 20.12], [-2.01, 7.0, 20.09], [-7.37, 3.19, 33.42], [-3.56, 4.52, 33.42], [-0.4, 0.82, 32.72], [-1.22, 3.69, 32.73], [-4.21, 9.91, 32.34], [-5.17, 2.45, 32.34], [-6.63, 10.69, 31.99], [-2.76, 1.62, 31.98], [-1.41, 8.96, 30.98], [-7.97, 3.37, 30.97], [1.53, 9.27, 30.29], [-0.8, 2.27, 30.29], [-3.13, 10.84, 30.25], [-5.47, 3.84, 30.25], [-7.21, 5.71, 29.57], [-3.73, 1.95, 29.57], [-1.98, 3.96, 28.66], [-8.97, 3.69, 28.67], [-4.36, 4.76, 28.14], [-6.58, 2.9, 28.14], [-1.91, 1.34, 27.66], [1.86, 7.87, 27.66], [-4.28, 2.16, 27.11], [-5.11, 10.17, 27.11], [-8.44, 3.52, 26.24], [-0.95, 8.81, 26.24], [-5.48, 3.83, 25.51], [-3.14, 10.84, 25.52], [-0.8, 2.27, 25.51], [1.54, 9.28, 25.51], [-3.27, 1.81, 24.81], [-7.66, 5.87, 24.76], [-7.44, 3.18, 23.95], [-3.54, 4.5, 23.87], [-0.49, 0.9, 23.38], [-1.16, 3.68, 23.35], [-4.23, 9.87, 22.93], [-5.14, 2.45, 22.93], [-6.61, 10.63, 22.4], [-2.75, 1.7, 22.37], [-1.38, 8.97, 21.54], [-8.0, 3.38, 21.53], [1.55, 9.25, 20.9], [-1.05, 2.3, 20.5], [-3.14, 10.84, 20.87], [-5.38, 3.85, 20.8], [-7.35, 5.38, 20.09], [-3.97, 1.82, 20.14]], "largest_force_eV_per_A": 0.071}, "run_times": ["structure search with the learned potential PET-MAD and D3 (216 atoms): 555 s on 16 vCPUs (AMD EPYC).", "r²SCAN+rVV10 relaxation of a slab in our DFT code, 12 runs (96 to 216 atoms): 99 to 2,154 s each on 16 vCPUs (AMD EPYC).", "r²SCAN+rVV10 single point of a slab in our DFT code, 3 runs (216 atoms): 222 to 265 s each on 60 vCPUs (Intel Xeon).", "r²SCAN+rVV10 single point of a slab in our DFT code, 4 runs (96 to 120 atoms): 85 to 154 s each on 16 vCPUs (AMD EPYC)."]}